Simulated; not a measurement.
{"material": "amorphous Zn₆₅Ge₂₅W₁₀ oxide", "nominal_atomic_percent": {"Ge": 10.2, "O": 59.18, "W": 4.08, "Zn": 26.53}, "how_its_cells_were_made": "The learned potential PET-MAD-S 1.6 cooled 6 melts of about 98 atoms (starting temperature 3000 to 3900 K) at 66 to 86 K/ps, with its pressure corrected to DFT's, to 45% of their starting temperature, and then to 300 K in a few ps. VASP, in r²SCAN+rVV10 without spin, then relaxed each glass's atoms and volume at 0 K. Springs kept the hot anions from pairing. So fast a quench leaves more disorder than a real glass has, and the composition may really crystallise or unmix.", "cell": "Number 4 of 6. One cell's values scatter about the glass's.", "atoms_in_the_cell": {"Ge": 10, "O": 58, "W": 4, "Zn": 26}, "structure": {"method": "A learned potential's quench, last relaxed in r²SCAN+rVV10 by our DFT code.", "cubic_cell_side_angstrom": 10.819, "positions_angstrom": {"Ge": [[8.93, 9.66, 3.24], [8.42, 1.14, 8.29], [0.3, 1.08, 2.74], [7.07, 5.51, 3.35], [9.82, 5.23, 4.64], [5.36, 7.65, 7.61], [3.74, 8.9, 5.14], [0.05, 7.99, 9.95], [7.12, 3.12, 10.43], [9.82, 3.94, 7.54]], "O": [[1.58, 10.71, 2.45], [9.46, 10.8, 6.91], [10.26, 1.37, 1.23], [5.12, 2.93, 3.97], [2.75, 8.12, 3.88], [1.48, 6.99, 6.66], [4.99, 9.86, 4.35], [8.02, 9.09, 4.64], [8.93, 0.35, 9.76], [0.12, 9.44, 0.08], [4.48, 1.17, 5.88], [2.92, 5.02, 9.03], [1.04, 1.09, 5.76], [2.06, 7.57, 1.52], [4.48, 8.89, 1.56], [5.07, 7.16, 3.33], [4.12, 2.07, 8.83], [7.54, 7.07, 2.68], [10.19, 3.88, 5.78], [8.61, 4.03, 10.74], [4.48, 7.62, 6.1], [6.96, 8.32, 7.26], [9.98, 8.41, 2.6], [5.68, 6.04, 8.12], [5.8, 4.23, 10.27], [8.67, 4.64, 3.47], [7.63, 9.91, 2.08], [0.13, 8.94, 5.53], [6.69, 5.74, 5.07], [4.33, 6.45, 0.61], [4.69, 0.9, 2.56], [1.62, 7.59, 9.33], [4.21, 8.29, 8.82], [7.57, 7.02, 10.54], [3.6, 2.72, 0.77], [6.2, 4.7, 2.09], [9.77, 2.27, 7.98], [0.97, 10.15, 8.16], [2.47, 4.11, 5.84], [9.33, 6.55, 5.68], [0.32, 4.75, 8.33], [7.21, 2.4, 8.85], [6.76, 1.95, 0.84], [3.11, 5.32, 2.86], [7.04, 0.5, 7.37], [6.58, 9.79, 10.01], [3.47, 10.78, 10.7], [2.66, 9.7, 6.25], [0.77, 4.19, 0.87], [7.05, 0.94, 4.49], [0.84, 2.63, 3.37], [1.39, 1.81, 9.91], [9.91, 0.23, 3.75], [10.23, 6.63, 0.05], [8.45, 4.95, 7.91], [0.49, 5.7, 3.88], [5.41, 3.63, 6.95], [9.66, 8.06, 8.62]], "W": [[0.39, 10.44, 6.5], [5.31, 1.08, 4.3], [3.61, 6.93, 2.27], [3.14, 1.65, 10.25]], "Zn": [[2.01, 5.26, 7.27], [4.24, 3.78, 5.44], [1.31, 4.55, 10.0], [1.41, 4.45, 2.6], [10.79, 0.45, 10.28], [5.58, 1.75, 7.49], [10.0, 3.21, 0.87], [6.2, 5.89, 0.43], [7.58, 7.44, 5.53], [1.23, 7.29, 4.74], [3.42, 10.42, 1.99], [10.44, 7.38, 7.01], [4.7, 4.33, 8.67], [4.89, 9.23, 10.51], [7.69, 10.41, 5.9], [5.28, 2.94, 1.91], [8.8, 5.75, 9.71], [8.88, 7.28, 1.33], [6.14, 8.74, 2.71], [1.17, 2.91, 5.27], [2.36, 8.52, 7.78], [7.76, 8.55, 9.18], [6.8, 4.94, 6.88], [3.25, 6.75, 9.89], [0.85, 8.98, 1.87], [7.47, 0.15, 0.42]]}}, "density": {"method": "The volume that VASP's r²SCAN+rVV10 gave after the learned potential's quench.", "known_error": "It was 4% from the measured density (root mean square) in 45 oxide glasses and dense films.", "g_per_cm3": 5.36}, "thermal_conductivity": {"method": "Calculated by the harmonic theory of Allen and Feldman, in r²SCAN+rVV10 without spin, by our plane-wave PAW DFT code. That relaxed the cell's atoms again at its volume, to 0.003 eV/Å, and found its force constants by perturbation theory, at 500 eV and Γ. They were interpolated to 4×4×4 wavevectors, with the long-ranged forces of the Born charges. A mode's diffusivity sums its couplings to the others by the heat flux, and we gave that sum's delta function a Gaussian's standard deviation of 0.98 meV, which is four spacings of the lower half of the modes. The modes have Bose–Einstein statistics, and the structure is frozen at every temperature. Anharmonicity, the long free paths of sound waves, any electrons' heat and a film's interfaces are left out.", "known_error": "It usually reads low, and it failed its check on films. For about 55 bulk oxide glasses at room temperature, it gave a median 0.8 of the measured value, and 0.65 to 1.1 for eight in ten. About a quarter of those were measured as diffusivities, which we multiplied by our own heat capacities. For 19 oxide and nitride films the median was 0.8 too, but that range was 0.5 to 1.6, and it predicted the changes between one laboratory's films no better than assuming none. In–Zn and In–Ga–Zn oxides read 0.45 to 0.75, and no oxide of Hf or Zr could be checked. Other temperatures are nearly unchecked, and the cold values can be much lower still, as Si₃N₄'s was at 100 K.", "at_300_k_w_per_m_k": 0.626, "along_x_y_and_z_at_300_k_w_per_m_k": [0.645, 0.577, 0.656], "by_temperature_w_per_m_k": {"100 K": 0.394, "150 K": 0.495, "200 K": 0.556, "250 K": 0.597, "300 K": 0.626, "400 K": 0.663, "500 K": 0.683, "600 K": 0.696}}, "dielectric_response": {"method": "Perturbation theory in r²SCAN+rVV10 by our DFT code, on a shifted 2×2×2 mesh, with the ions' part from the harmonic modes at Γ. One soft mode can dominate that part in a cell.", "known_error": "These weren't themselves checked against measurements. In 356 oxide cells both constants were a median 2% above those of a method in VASP, whose static constant erred by about 25% against measured oxides. That one was 1.6 to 1.8 times too high for five of nine films with much La or Zr, and only 0.4 to 0.6 of the four highest measured constants, those of Nb₂O₅, SrTa₂O₆, LaLuO₃ and a bismuth borate.", "electronic_dielectric_constant": 3.61, "static_dielectric_constant": 12.2, "mean_born_charges_e": {"Ge": 3.34, "O": -1.88, "W": 4.8, "Zn": 2.17}}, "run_times": ["r²SCAN+rVV10 relaxation, perturbation theory with a field and Allen–Feldman sums in our DFT code (98 atoms): 552 s on 16 vCPUs (AMD EPYC)."]}